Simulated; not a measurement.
{"series": "Responses to fields and strains: HfO2 with 2 X on cation sites and 4 Ta on cation sites, in a cell of 32 formula units, stress-free", "what_changes": "the element X", "about": "These values are gathered from the members' own records, and the series may have further members that aren't given here. A pair of members is compared in the methods that have both. The methods disagree on it if two put it in opposite orders, each by more than any stated margin, and it's otherwise too close to tell if one is within that margin. Signs are counted likewise. A percentage is null where the mean size is within the margin. Agreement between methods doesn't show that they're right.", "quantities": [{"quantity": "the polar phase's mean static permittivity", "methods_and_checks": ["DFT, for one domain at 0 K, from structures that the learned potential PET-MAD proposed. Each functional has its own relaxations. Against measurements, the static permittivity of stress-free cells in r²SCAN+rVV10 had errors of −31 to +145% (8 values) in HfO2 and its alloys and −11 to +27% (6 values) in ZrO2 and its alloys."], "members": [{"member": "Mg", "r²SCAN+rVV10": 22.1, "r²SCAN": 23.0, "PBEsol": 23.5, "LDA": 22.1, "HSE06": 22.3}, {"member": "Ca", "note": "Its own record lists a doubt. The polar phase's atoms moved further after its cell was relaxed, which leaves a stress of 0.6 GPa in r²SCAN+rVV10 and 0.5 GPa in r²SCAN.", "r²SCAN+rVV10": 22.7, "r²SCAN": 23.8, "PBEsol": 25.2, "LDA": 23.0, "HSE06": 23.6}, {"member": "Sr", "r²SCAN+rVV10": 23.9, "r²SCAN": 25.2, "PBEsol": 25.3, "LDA": 23.6, "HSE06": 24.4}, {"member": "Ba", "r²SCAN+rVV10": 23.8, "r²SCAN": 25.2, "PBEsol": 25.3, "LDA": 23.4, "HSE06": 24.8}], "agreement": {"margin": 0.2, "all methods": {"on_each_member's_sign": {"agree": 4, "disagree": 0}, "on_each_pair's_order": {"agree": 3, "disagree": 0, "too_close_to_tell": 3}}, "r²SCAN against r²SCAN+rVV10": {"on_each_member's_sign": {"agree": 4, "disagree": 0}, "on_each_pair's_order": {"agree": 5, "disagree": 0, "too_close_to_tell": 1}, "mean_difference": 1.17, "mean_absolute_difference_as_percent_of_the_mean_size": 5.1, "mean_absolute_difference_in_changes_between_members_as_percent_of_their_mean_size": 26.2}, "PBEsol against r²SCAN+rVV10": {"on_each_member's_sign": {"agree": 4, "disagree": 0}, "on_each_pair's_order": {"agree": 3, "disagree": 0, "too_close_to_tell": 3}, "mean_difference": 1.7, "mean_absolute_difference_as_percent_of_the_mean_size": 7.4, "mean_absolute_difference_in_changes_between_members_as_percent_of_their_mean_size": 52.3}, "LDA against r²SCAN+rVV10": {"on_each_member's_sign": {"agree": 4, "disagree": 0}, "on_each_pair's_order": {"agree": 5, "disagree": 0, "too_close_to_tell": 1}, "mean_difference": -0.1, "mean_absolute_difference_as_percent_of_the_mean_size": 1.1, "mean_absolute_difference_in_changes_between_members_as_percent_of_their_mean_size": 36.9}, "HSE06 against r²SCAN+rVV10": {"on_each_member's_sign": {"agree": 4, "disagree": 0}, "on_each_pair's_order": {"agree": 5, "disagree": 0, "too_close_to_tell": 1}, "mean_difference": 0.65, "mean_absolute_difference_as_percent_of_the_mean_size": 2.8, "mean_absolute_difference_in_changes_between_members_as_percent_of_their_mean_size": 43.1}}}, {"quantity": "the polar phase's e33, in C/m²", "methods_and_checks": ["DFT, for one domain at 0 K, from structures that the learned potential PET-MAD proposed. Each functional has its own relaxations. Signs are for an axis along the polarisation, as counted from the fluorite structure. This quantity wasn't checked against measurements in HfO2 or ZrO2."], "members": [{"member": "Mg", "r²SCAN+rVV10": -1.47, "r²SCAN": -1.42, "PBEsol": -1.39, "LDA": -1.51, "HSE06": -1.46}, {"member": "Ca", "note": "Its own record lists a doubt. The polar phase's atoms moved further after its cell was relaxed, which leaves a stress of 0.6 GPa in r²SCAN+rVV10 and 0.5 GPa in r²SCAN.", "r²SCAN+rVV10": -1.57, "r²SCAN": -1.53, "PBEsol": -1.25, "LDA": -1.23, "HSE06": -1.27}, {"member": "Sr", "r²SCAN+rVV10": -1.18, "r²SCAN": -1.2, "PBEsol": -1.09, "LDA": -1.15, "HSE06": -1.29}, {"member": "Ba", "r²SCAN+rVV10": -1.41, "r²SCAN": -1.57, "PBEsol": -1.43, "LDA": -1.41, "HSE06": -1.86}], "agreement": {"margin": 0.015, "all methods": {"on_each_member's_sign": {"agree": 4, "disagree": 0}, "on_each_pair's_order": {"agree": 2, "disagree": 4}}, "r²SCAN against r²SCAN+rVV10": {"on_each_member's_sign": {"agree": 4, "disagree": 0}, "on_each_pair's_order": {"agree": 4, "disagree": 2}, "mean_difference": -0.0225, "mean_absolute_difference_as_percent_of_the_mean_size": 4.8, "mean_absolute_difference_in_changes_between_members_as_percent_of_their_mean_size": 56.1}, "PBEsol against r²SCAN+rVV10": {"on_each_member's_sign": {"agree": 4, "disagree": 0}, "on_each_pair's_order": {"agree": 3, "disagree": 3}, "mean_difference": 0.117, "mean_absolute_difference_as_percent_of_the_mean_size": 9.1, "mean_absolute_difference_in_changes_between_members_as_percent_of_their_mean_size": 83.7}, "LDA against r²SCAN+rVV10": {"on_each_member's_sign": {"agree": 4, "disagree": 0}, "on_each_pair's_order": {"agree": 4, "disagree": 2}, "mean_difference": 0.0825, "mean_absolute_difference_as_percent_of_the_mean_size": 7.3, "mean_absolute_difference_in_changes_between_members_as_percent_of_their_mean_size": 95.1}, "HSE06 against r²SCAN+rVV10": {"on_each_member's_sign": {"agree": 4, "disagree": 0}, "on_each_pair's_order": {"agree": 2, "disagree": 4}, "mean_difference": -0.0625, "mean_absolute_difference_as_percent_of_the_mean_size": 15.5, "mean_absolute_difference_in_changes_between_members_as_percent_of_their_mean_size": 192.7}}}, {"quantity": "the polar phase's d33 with its plane clamped, in pm/V", "methods_and_checks": ["DFT, for one domain at 0 K, from structures that the learned potential PET-MAD proposed. Each functional has its own relaxations. Signs are for an axis along the polarisation, as counted from the fluorite structure. This quantity wasn't checked against measurements in HfO2 or ZrO2."], "members": [{"member": "Mg", "r²SCAN+rVV10": -3.73, "r²SCAN": -3.61, "PBEsol": -3.71, "LDA": -3.86, "HSE06": -3.7}, {"member": "Ca", "note": "Its own record lists a doubt. The polar phase's atoms moved further after its cell was relaxed, which leaves a stress of 0.6 GPa in r²SCAN+rVV10 and 0.5 GPa in r²SCAN.", "r²SCAN+rVV10": -4.18, "r²SCAN": -4.09, "PBEsol": -3.33, "LDA": -3.08, "HSE06": -3.19}, {"member": "Sr", "r²SCAN+rVV10": -2.97, "r²SCAN": -3.08, "PBEsol": -2.88, "LDA": -2.89, "HSE06": -3.29}, {"member": "Ba", "r²SCAN+rVV10": -4.07, "r²SCAN": -4.69, "PBEsol": -4.36, "LDA": -4.02, "HSE06": -5.82}], "agreement": {"margin": 0.05, "all methods": {"on_each_member's_sign": {"agree": 4, "disagree": 0}, "on_each_pair's_order": {"agree": 3, "disagree": 3}}, "r²SCAN against r²SCAN+rVV10": {"on_each_member's_sign": {"agree": 4, "disagree": 0}, "on_each_pair's_order": {"agree": 5, "disagree": 1}, "mean_difference": -0.13, "mean_absolute_difference_as_percent_of_the_mean_size": 6.3, "mean_absolute_difference_in_changes_between_members_as_percent_of_their_mean_size": 61.0}, "PBEsol against r²SCAN+rVV10": {"on_each_member's_sign": {"agree": 4, "disagree": 0}, "on_each_pair's_order": {"agree": 4, "disagree": 2}, "mean_difference": 0.167, "mean_absolute_difference_as_percent_of_the_mean_size": 8.4, "mean_absolute_difference_in_changes_between_members_as_percent_of_their_mean_size": 87.9}, "LDA against r²SCAN+rVV10": {"on_each_member's_sign": {"agree": 4, "disagree": 0}, "on_each_pair's_order": {"agree": 4, "disagree": 2}, "mean_difference": 0.275, "mean_absolute_difference_as_percent_of_the_mean_size": 9.1, "mean_absolute_difference_in_changes_between_members_as_percent_of_their_mean_size": 93.7}, "HSE06 against r²SCAN+rVV10": {"on_each_member's_sign": {"agree": 4, "disagree": 0}, "on_each_pair's_order": {"agree": 3, "disagree": 3}, "mean_difference": -0.263, "mean_absolute_difference_as_percent_of_the_mean_size": 20.7, "mean_absolute_difference_in_changes_between_members_as_percent_of_their_mean_size": 215.9}}}, {"quantity": "the tetragonal phase's mean static permittivity", "methods_and_checks": ["DFT, for one domain at 0 K, from structures that the learned potential PET-MAD proposed. Each functional has its own relaxations. Against measurements, the static permittivity of stress-free cells in r²SCAN+rVV10 had errors of −31 to +145% (8 values) in HfO2 and its alloys and −11 to +27% (6 values) in ZrO2 and its alloys."], "members": [{"member": "Mg", "note": "In every method the tetragonal cell has distorted with the cell's own period, and only 27 to 62% of the Hf and Zr that could have eight bonds keep them. That can halve its permittivity.", "r²SCAN+rVV10": 46.1, "r²SCAN": 42.9, "PBEsol": 47.4, "LDA": 40.3, "HSE06": 27.4}, {"member": "Ca", "note": "In every method the tetragonal cell has distorted with the cell's own period, and only 15 to 50% of the Hf and Zr that could have eight bonds keep them. That can halve its permittivity.", "r²SCAN+rVV10": 36.9, "r²SCAN": 43.0, "PBEsol": 34.2, "LDA": 35.5, "HSE06": 38.4}, {"member": "Sr", "note": "In every method the tetragonal cell has distorted with the cell's own period, and only 35 to 38% of the Hf and Zr that could have eight bonds keep them. That can halve its permittivity.", "r²SCAN+rVV10": 27.3, "r²SCAN": 29.0, "PBEsol": 29.3, "HSE06": 28.4}, {"member": "Ba", "note": "In every method the tetragonal cell has distorted with the cell's own period, and only 23 to 35% of the Hf and Zr that could have eight bonds keep them. That can halve its permittivity. The tetragonal phase's atoms moved further after its cell was relaxed, which leaves a stress of 0.3 GPa in LDA.", "r²SCAN+rVV10": 31.2, "r²SCAN": 32.8, "PBEsol": 33.6, "LDA": 35.9, "HSE06": 31.8}], "agreement": {"margin": 0.3, "all methods": {"on_each_member's_sign": {"agree": 4, "disagree": 0}, "on_each_pair's_order": {"agree": 2, "disagree": 4}}, "r²SCAN against r²SCAN+rVV10": {"on_each_member's_sign": {"agree": 4, "disagree": 0}, "on_each_pair's_order": {"agree": 5, "disagree": 0, "too_close_to_tell": 1}, "mean_difference": 1.55, "mean_absolute_difference_as_percent_of_the_mean_size": 8.9, "mean_absolute_difference_in_changes_between_members_as_percent_of_their_mean_size": 45.1}, "PBEsol against r²SCAN+rVV10": {"on_each_member's_sign": {"agree": 4, "disagree": 0}, "on_each_pair's_order": {"agree": 6, "disagree": 0}, "mean_difference": 0.75, "mean_absolute_difference_as_percent_of_the_mean_size": 5.9, "mean_absolute_difference_in_changes_between_members_as_percent_of_their_mean_size": 25.8}, "HSE06 against r²SCAN+rVV10": {"on_each_member's_sign": {"agree": 4, "disagree": 0}, "on_each_pair's_order": {"agree": 3, "disagree": 3}, "mean_difference": -3.88, "mean_absolute_difference_as_percent_of_the_mean_size": 15.5, "mean_absolute_difference_in_changes_between_members_as_percent_of_their_mean_size": 98.4}, "LDA against r²SCAN+rVV10": {"on_each_member's_sign": {"agree": 3, "disagree": 0}, "on_each_pair's_order": {"agree": 2, "disagree": 1}, "mean_difference": -0.833, "mean_absolute_difference_as_percent_of_the_mean_size": 10.4, "mean_absolute_difference_in_changes_between_members_as_percent_of_their_mean_size": 70.5}}}, {"quantity": "the monoclinic phase's mean static permittivity", "methods_and_checks": ["DFT, for one domain at 0 K, from structures that the learned potential PET-MAD proposed. Each functional has its own relaxations. Against measurements, the static permittivity of stress-free cells in r²SCAN+rVV10 had errors of −31 to +145% (8 values) in HfO2 and its alloys and −11 to +27% (6 values) in ZrO2 and its alloys."], "members": [{"member": "Mg", "r²SCAN+rVV10": 18.1, "r²SCAN": 18.5, "PBEsol": 19.0, "LDA": 18.2, "HSE06": 17.9}, {"member": "Ca", "r²SCAN+rVV10": 18.1, "r²SCAN": 18.5, "PBEsol": 19.1, "LDA": 18.1, "HSE06": 17.9}, {"member": "Sr", "r²SCAN+rVV10": 18.7, "r²SCAN": 19.3, "PBEsol": 19.6, "LDA": 18.6, "HSE06": 18.8}, {"member": "Ba", "r²SCAN+rVV10": 20.5, "r²SCAN": 21.0, "PBEsol": 20.8, "LDA": 20.1, "HSE06": 20.3}], "agreement": {"margin": 0.2, "all methods": {"on_each_member's_sign": {"agree": 4, "disagree": 0}, "on_each_pair's_order": {"agree": 5, "disagree": 0, "too_close_to_tell": 1}}, "r²SCAN against r²SCAN+rVV10": {"on_each_member's_sign": {"agree": 4, "disagree": 0}, "on_each_pair's_order": {"agree": 5, "disagree": 0, "too_close_to_tell": 1}, "mean_difference": 0.475, "mean_absolute_difference_as_percent_of_the_mean_size": 2.5, "mean_absolute_difference_in_changes_between_members_as_percent_of_their_mean_size": 9.0}, "PBEsol against r²SCAN+rVV10": {"on_each_member's_sign": {"agree": 4, "disagree": 0}, "on_each_pair's_order": {"agree": 5, "disagree": 0, "too_close_to_tell": 1}, "mean_difference": 0.775, "mean_absolute_difference_as_percent_of_the_mean_size": 4.1, "mean_absolute_difference_in_changes_between_members_as_percent_of_their_mean_size": 26.9}, "LDA against r²SCAN+rVV10": {"on_each_member's_sign": {"agree": 4, "disagree": 0}, "on_each_pair's_order": {"agree": 5, "disagree": 0, "too_close_to_tell": 1}, "mean_difference": -0.1, "mean_absolute_difference_as_percent_of_the_mean_size": 0.8, "mean_absolute_difference_in_changes_between_members_as_percent_of_their_mean_size": 20.5}, "HSE06 against r²SCAN+rVV10": {"on_each_member's_sign": {"agree": 4, "disagree": 0}, "on_each_pair's_order": {"agree": 5, "disagree": 0, "too_close_to_tell": 1}, "mean_difference": -0.125, "mean_absolute_difference_as_percent_of_the_mean_size": 0.9, "mean_absolute_difference_in_changes_between_members_as_percent_of_their_mean_size": 11.5}}}]}